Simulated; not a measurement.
{"formula": "Rb2NaBiF6", "space_group": "Fm-3m", "property": "electric field gradients and quadrupole couplings", "method": {"name": "r²SCAN", "program": "dft", "known_error": "In our tests on 74 crystals, 83 quadrupole couplings of various elements lay typically 10% from the measured ones, and within 25% four times in five, though small ones can be far off."}, "notes": ["The gradients are for atoms at rest. Vzz is the tensor's principal value of largest size.", "Spin–orbit coupling is left out, which can move the gradients at and beside Bi. In our tests it moved some heavy elements' by next to nothing, and Bi's in Bi₂Se₃ by over half.", "The remaining notes are on the crystal's structure and ground state.", "Without spin–orbit coupling, the gap in r²SCAN of a compound of Pb, Bi or Po can be far wider than the real one, as it is in PbTe and Bi₂Te₃.", "With spin–orbit coupling a gap in r²SCAN is usually too narrow, so it needn't be nearer the real one than the gap without."], "structure": {"cell": {"a": 8.983}, "sites": [["Rb", "8c", 0.25, 0.25, 0.25], ["Na", "4a", 0, 0, 0], ["Bi", "4b", 0.5, 0.5, 0.5], ["F", "24e", 0.2496, 0, 0]], "relaxed_in": "r²SCAN", "starting_structure": "a measured one from the Crystallography Open Database"}, "values": {"sites": {"Rb": {"Vzz_1e21_V_per_m2": 0.0}, "Na": {"Vzz_1e21_V_per_m2": 0.0}, "Bi": {"Vzz_1e21_V_per_m2": 0.0}, "F": {"Vzz_1e21_V_per_m2": 3.71, "asymmetry": 0.0, "Vzz_axis": "along ⟨100⟩ (along its bonds to Bi and Na)"}}}, "ground_state": {"method": "r²SCAN", "program": "dft", "energy_above_hull_meV_per_atom": 16, "magnetic_order": "none"}, "notes_on_the_results": {"notes": ["Among the atoms of F, Vzz lies along 3 different directions.", "By Löwdin's projections, F's p orbital along the axis of Vzz holds 1.84 electrons, and the two across it 1.95 each on average. These counts move charge from anions to cations, so they compare only between sites with like neighbours, and to about 0.03 electron. In our tests an imbalance of under 0.2 electron followed the gradient poorly."]}, "run_times": {"this_property": ["r²SCAN single point with electric field gradients (10 atoms, 6×6×6 k-mesh): 6 s on 4 vCPUs (AMD EPYC).", "r²SCAN single point (10 atoms, 6×6×6 k-mesh): 6 s on 4 vCPUs (AMD EPYC).", "Together these used 48 vCPU-seconds."]}}